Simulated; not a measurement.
{"formula": "Ca3Pd7As4", "space_group": "C2/m", "property": "optical response and colour of a metal", "method": {"name": "r²SCAN", "program": "dft", "known_error": "In our tests on 21 metals, its reflectance near 633 nm missed the measured one by 4 percentage points in the median, but by 19 to 28 in copper, TiN and AuAl₂, and in an earlier test by 38 in VN."}, "notes": ["The spectrum is that of independent particles, without local fields or spin–orbit coupling. The free electrons' damping isn't calculated, but taken as 0.1 eV. The transitions between bands are smeared by 0.1 eV, and their lifetimes, which would smooth peaks and dips, are left out.", "A reflectance is a flat surface's at normal incidence, and the colour is that of its mirror reflection in daylight. They and ε are means over polarisations. The film is free-standing and has that mean ε, and the sunlight is AM1.5G. The sphere is far smaller than the wavelength, and a value for a range is a mean over photon energy.", "The lowest plasmon is taken as the first energy at which ε₁ rises through zero with an ε₂ under 2, or under 5 if that zero is sharp. The strongest peak of energy loss can lie far higher. Over 8 eV ε₁ often grazes zero, so the plasmon can be many eV wide, and another zero could have counted. Its energy hasn't been tested against measurement."], "values": {"unscreened_plasma_energy_of_free_electrons_eV": 2.69, "least_unscreened_plasma_energy_over_polarisations_eV": 2.18, "polarisation_of_plasmon_and_onset": "in the direction in which the crystal conducts best", "lowest_plasmon_eV": 14.0, "interband_onset_eV": null, "reflectance_percent": {"450 nm": 41, "550 nm": 45, "633 nm": 46, "650 nm": 47}, "permittivity_at_633_nm": {"ε1": 1.4, "ε2": 14}, "interband_ε2": {"0.5 eV": 64, "0.75 eV": 40, "1 eV": 28, "1.25 eV": 20, "1.5 eV": 15, "2 eV": 14, "3 eV": 11, "5 eV": 5.6}, "colour_CIELAB": {"L*": 73, "a*": -1, "b*": 3, "C*": 3}, "sunlight_absorbed_by_an_opaque_piece_percent": 48, "daylight_through_a_10_nm_film_percent": 33, "width_of_hyperbolic_range_eV": 0.0, "absorption_of_a_small_sphere_in_water_um2_per_um3": {"400 to 700 nm": 20, "700 to 1350 nm": 7.6}, "mean_interband_ε2_from_800_to_2500_nm": 31}, "structure": {"cell": {"a": 15.755, "b": 4.126, "c": 9.575, "beta": 125.65}, "sites": [["Ca", "2a", 0, 0, 0], ["Ca", "4i", 0.3279, 0, 0.3306], ["Pd", "2c", 0, 0, 0.5], ["Pd", "4i", 0.1724, 0, 0.421], ["Pd", "4i", 0.3038, 0, 0.9695], ["Pd", "4i", 0.4879, 0, 0.7192], ["As", "4i", 0.1064, 0, 0.8215], ["As", "4i", 0.333, 0, 0.7341]], "relaxed_in": "r²SCAN", "starting_structure": "a calculated one from the Alexandria database"}, "ground_state": {"method": "r²SCAN", "program": "dft", "energy_above_hull_meV_per_atom": 2, "magnetic_order": "none"}, "notes_on_the_results": {"notes": ["The free electrons' plasma energy is 2.69 eV (3.3 along b, 2.5 along a and 2.2 perpendicular to the ab plane). The plasmon is given for light polarised in the direction in which the crystal conducts best. That polarisation's ε₁ first rises through zero at 1.73 eV, but with an ε₂ of 13 that is too damped to count as a plasmon. The lowest zero that is sharp, or has little loss, is the plasmon at 14.00 eV.", "For light polarised in the direction in which the crystal conducts best, the ε₂ of the transitions between bands is already over 1 at 0.3 eV, the lowest energy that is looked at, so no onset is given. A clear window, in which it stays under 1 just above the plasmon, is looked for only where the plasmon lies under 5 eV.", "At 633 nm, by axis, ε is −0.14 + 11i at 11° from c, 1.1 + 13i along b and 3.3 + 18i at 24° from a. Depending on the polarisation, the reflectance runs from 43 to 50%, a contrast of 7 points.", "The absorption of a small sphere of it in water has no strong, clear peak between 0.5 and 5 eV, but rises to 65 μm² per μm³ by 5 eV. The sphere's plasmon needs ε₁ near −3.5 and a small ε₂.", "From 3.65 eV to 5.16 eV, ε₁ is negative for one polarisation and positive for another, and that is the widest of several such stretches. But to count as hyperbolic it has to be larger in size than ε₂ in both, and no such range is 0.05 eV wide. Within that stretch it comes nearest at 4.08 eV, where ε is −0.83 + 7.8i perpendicular to the bc plane and 0.86 + 7.0i along c."]}, "run_times": {"this_property": ["r²SCAN single point with independent-particle optics (14 atoms, 288 k-points, 234 bands, k·p interpolation between the k-points): 1.8 min on 16 vCPUs (AMD EPYC)."]}}